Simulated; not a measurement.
{"formula": "Zn(AsF6)2", "space_group": "P-1", "property": "one free layer's structure and bands, and the energy to peel it off the crystal", "method": {"name": "r²SCAN+rVV10, with HSE06 for the gap that is marked so", "program": "dft", "known_error": "In our tests its exfoliation energies lay within the wide scatter of measurements for three crystals and 35% under the one measurement for a fourth, the gaps of 11 monolayers were on average a fifth narrower than tunnelling spectra give on a substrate (which itself narrows them), and the ionisation energies of three dichalcogenides were within 0.15 eV of the usual values on a substrate, so that with the narrow gaps their affinities came out 0.4 to 0.6 eV too large, while wide-gap BN's ionisation energy was 1.5 eV too small. Those tests were all without HSE06."}, "notes": ["Here k is in the reciprocal vectors of the layer's cell.", "The layer's values leave out spin–orbit coupling.", "The shortest contact between the crystal's layers is F–F.", "The layer was relaxed with about 14 Å of vacuum between its images, keeping its symmetry, and wasn't tested for distortions or unstable vibrations. Its cell is converged to about 0.3% by its stress, with any steps made between relaxations in fixed cells.", "The space group and the ground state are the bulk crystal's, as are the sizes of the errors in the later notes, though their warnings about the method hold for the layer too.", "The remaining notes are on the crystal's structure and ground state.", "The gap of a halide in r²SCAN+rVV10 is typically 25 to 35% too narrow, by our tests."], "caution": "Some of these results are doubtful; see the notes after them.", "values": {"exfoliation_energy_meV_per_Å2": 15.3, "exfoliation_energy_meV_per_atom": 23, "layer_band_gap_eV": 5.53, "layer_gap_is_direct": null, "layer_least_direct_gap_eV": 5.61, "layer_least_direct_gap_at": "Γ", "layer_band_gap_hse06_eV": 7.2, "layer_ionisation_energy_eV": 11.14, "layer_electron_affinity_eV": 5.61, "layer_magnetic_order": "none", "layer_thickness_between_outermost_nuclei_Å": 6.85, "layer_strain_when_freed_percent": {"least": -0.3, "greatest": 0.2}, "layer_spacing_in_the_crystal_Å": 7.94, "shortest_contact_between_layers_Å": 2.83}, "structure": {"free_layer": {"layer_group_in_its_standard_setting": "p-1", "cell": {"a": 4.801, "b": 5.178, "gamma": 117.34}, "columns": ["element", "x", "y", "height_Å"], "atoms": [["Zn", 0.0, 0.0, 0.0], ["As", 0.6711, 0.3666, -2.085], ["As", 0.3289, 0.6334, 2.085], ["F", 0.9071, 0.4949, -3.426], ["F", 0.391, 0.0731, -2.873], ["F", 0.4885, 0.5773, -2.292], ["F", 0.8696, 0.1599, -1.603], ["F", 0.9588, 0.6499, -1.056], ["F", 0.4568, 0.2314, -0.529], ["F", 0.5432, 0.7686, 0.529], ["F", 0.0412, 0.3501, 1.056], ["F", 0.1304, 0.8401, 1.603], ["F", 0.5115, 0.4227, 2.292], ["F", 0.609, 0.9269, 2.873], ["F", 0.0929, 0.5051, 3.426]], "relaxed_in": "r²SCAN+rVV10"}, "bulk_crystal": {"cell": {"a": 4.804, "b": 5.192, "c": 8.325, "alpha": 74.56, "beta": 89.83, "gamma": 62.46}, "sites": [["Zn", "1a", 0, 0, 0], ["As", "2i", 0.2598, 0.5072, 0.7388], ["F", "2i", 0.0206, 0.2723, 0.4304], ["F", "2i", 0.0051, 0.7221, 0.8674], ["F", "2i", 0.0758, 0.2701, 0.7987], ["F", "2i", 0.437, 0.7295, 0.7132], ["F", "2i", 0.4753, 0.7338, 0.0648], ["F", "2i", 0.4846, 0.736, 0.3586]], "relaxed_in": "r²SCAN+rVV10", "starting_structure": "a guess, made by putting other elements into another crystal's structure, and relaxing or resizing it with learned potentials"}}, "ground_state": {"method": "r²SCAN+rVV10", "program": "dft", "energy_above_hull_meV_per_atom": 0, "magnetic_order": "none"}, "notes_on_the_results": {"notes": ["The layer's gap comes out indirect, with its valence top at k = (0.5, −0.5) and its conduction bottom at Γ, but by under 0.1 eV, too little for the method to settle.", "In HSE06, by the DFT code, at the same positions and without spin–orbit coupling, the layer's gap is 7.20 eV, direct or nearly so. The crystal's gap in HSE06 is 7.03 eV."]}, "run_times": {"this_property": ["r²SCAN+rVV10 single point, 6 runs (15 atoms, 100 k-points): 6 to 9 s each on 16 vCPUs (AMD EPYC), summing to 44 s.", "r²SCAN+rVV10 single point, 2 runs (15 atoms, 25 k-points, cell with vacuum): 16 to 18 s each on 4 vCPUs (AMD EPYC).", "r²SCAN+rVV10 relaxation in a fixed cell, 5 runs (15 atoms, 25 k-points, cell with vacuum): from 7 s to 11 s (both of those: 5 steps) on 16 vCPUs (AMD EPYC), summing to 49 s.", "r²SCAN+rVV10 single point with band energies, 2 runs (15 atoms, 25 k-points, cell with vacuum): 11 s (bands at 50 k-points) and 16 s (bands at 101 k-points) on 16 vCPUs (AMD EPYC).", "HSE06 single point with band energies, 2 runs (15 atoms, bands at 2 k-points): 12 s (32 k-points) and 28 s (16 k-points, cell with vacuum) on 16 vCPUs (AMD EPYC).", "Together these used 45 vCPU-minutes."]}}